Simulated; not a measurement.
{"formula": "Ba2TeF2", "space_group": "I4/mmm", "property": "surface energy and band edges", "of": {"face": "(1 0 1)", "termination": "Ba, with F at 0.45 Å beneath it as cut"}, "method": {"name": "r²SCAN+rVV10 on a slab, with HSE06 for the band edges that are marked so", "program": "dft", "known_error": "In our tests on ten faces, ionisation energies were on average 0.4 eV off in HSE06 and 0.8 in r²SCAN, and up to 1.1 and 1.7 too low (MgO), and seven faces' affinities 0.3 and 0.4 eV off on average, and up to 0.9 and 1.2; the surface energy is untested."}, "notes": ["The cut breaks 12.6 Ba–Te (3.67 Å) and 6.3 Ba–F (2.64 Å) bonds per nm², for the two new faces together.", "The slab is bare and stoichiometric. A learned potential (PET-OMat) chose its cut and starting positions, from which r²SCAN+rVV10 relaxed it, with its middle held. A reconstruction may have been missed.", "The remaining notes are on the crystal's structure and ground state.", "The gap in r²SCAN+rVV10 is typically 20 to 30% too narrow, by our tests.", "With spin–orbit coupling a gap in r²SCAN+rVV10 is usually too narrow, so it needn't be nearer the real one than the gap without."], "structure": {"cell": {"a": 4.364, "c": 13.847}, "sites": [["Ba", "4e", 0, 0, 0.3568], ["Te", "2a", 0, 0, 0], ["F", "4d", 0, 0.5, 0.25]], "relaxed_in": "r²SCAN+rVV10", "starting_structure": "a calculated one from the Alexandria database", "slab": {"atoms": 30, "thickness_A": 25.0, "surface_cell": {"a": 4.36, "b": 7.58, "gamma": 106.7}}}, "values": {"surface_energy_J_per_m2": 0.69, "ionisation_energy_eV": 2.64, "electron_affinity_eV": -0.04, "ionisation_energy_hse06_eV": 2.83, "electron_affinity_hse06_eV": -0.37, "tensile_surface_stress_averaged_over_directions_N_per_m": -0.1, "outer_atoms_move_out_from_slab_middle_A": {"Ba": -0.25}}, "ground_state": {"method": "r²SCAN+rVV10", "program": "dft", "energy_above_hull_meV_per_atom": 0, "magnetic_order": "none"}, "notes_on_the_results": {"notes": ["The slab's lowest empty level lies 0.6 eV below the crystal's conduction band. It isn't counted as a state of the face, since it is bound by under 0.7 eV, if at all, and so probably spreads into the vacuum.", "The values leave out spin–orbit coupling, which takes the crystal's gap from 2.68 to 2.43 eV, and can move both band edges.", "Another cut of this face gives 0.71 J/m²."]}, "run_times": {"this_property": ["The learned potential PET-OMat, first guess at the structure, which DFT may not use (5 atoms): 8 s on 4 vCPUs (Intel Xeon).", "The learned potential PET-OMat, screening and relaxations of candidate slabs, 3 runs (at most 128 atoms): from 19 s (1 face) to 2.3 min (12 faces) on 16 vCPUs (AMD EPYC), summing to 3.1 min.", "r²SCAN+rVV10 relaxation in a fixed cell, 2 runs (cell with vacuum, 5 steps): 52 s (20 atoms, 9 k-points) and 1.9 min (25 atoms, 8 k-points) on 4 vCPUs (Intel Xeon).", "r²SCAN+rVV10 relaxation in a fixed cell, 6 runs (cell with vacuum): from 18 s (20 atoms, 16 k-points, 5 steps) to 54 s (60 atoms, 6 k-points, 5 steps) on 16 vCPUs (Intel Xeon), summing to 3.8 min.", "r²SCAN+rVV10 single point, 10 runs: from 4 s (5 atoms, 120 k-points) to 98 s (25 atoms, 15 k-points, cell with vacuum) on 4 vCPUs, summing to 5.2 min.", "r²SCAN+rVV10 single point, 6 runs (cell with vacuum): from 25 s (40 atoms, 4 k-points) to 38 s (30 atoms, 15 k-points) on 16 vCPUs, summing to 3.3 min.", "r²SCAN+rVV10 single point with band energies, 4 runs (cell with vacuum): from 44 s (30 atoms, 15 k-points, bands at 32 k-points) to 86 s (60 atoms, 9 k-points, bands at 20 k-points) on 16 vCPUs (Intel Xeon), summing to 4.3 min.", "r²SCAN+rVV10 single point with band energies, 2 runs (5 atoms, bands at 1 k-point): 7 s (75 k-points) and 8 s (64 k-points) on 4 vCPUs (Intel Xeon).", "HSE06 single point with band energies (5 atoms, 64 k-points, bands at 1 k-point): 12 s on 16 vCPUs (Intel Xeon).", "HSE06 single point, 4 runs (cell with vacuum): from 18 s (20 atoms, 4 k-points) to 2.1 min (25 atoms, 9 k-points) on 16 vCPUs (Intel Xeon), summing to 5.2 min.", "Together these used 5.9 vCPU-hours.", "These runs were for 4 cuts of its faces together."]}}